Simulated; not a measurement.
{"formula": "BaMg3Pd2", "space_group": "Cmcm", "property": "electric field gradients and quadrupole couplings", "method": {"name": "r²SCAN", "program": "our DFT code", "known_error": "In our tests on 74 crystals, 83 quadrupole couplings of various elements lay typically 10% from the measured ones, and within 25% four times in five, though small ones can be far off."}, "notes": ["The gradients are for atoms at rest. Vzz is the tensor's principal value of largest size. A coupling is the size of eQVzz/h, for the isotope's tabulated quadrupole moment Q (Stone, IAEA, INDC(NDS)-0833, 2021). A site's number counts its element's sites in the structure's order.", "The gradient at Pd is what is left of large parts that cancel. In our repeats of gradients over 0.3 × 10²¹ V/m² that passed our other checks, our DFT code's and VASP's sizes differed by over a quarter at 3 of 36 sites of Pd and 12 of 55 of Pt."], "caution": "Some of these results are doubtful; see the notes after them.", "values": {"sites": {"Ba": {"Vzz_1e21_V_per_m2": -8.61, "asymmetry": 0.35, "isotope": "137Ba", "quadrupole_coupling_size_MHz": 49.2, "highest_NQR_line_MHz": 25.1}, "Mg1": {"Vzz_1e21_V_per_m2": -1.95, "asymmetry": 0.95, "Vzz_axis": "along a", "isotope": "25Mg", "quadrupole_coupling_size_MHz": 9.38, "highest_NQR_line_MHz": 2.5}, "Mg2": {"Vzz_1e21_V_per_m2": 2.03, "asymmetry": 0.79, "Vzz_axis": "at 81° to its shortest bond (to Pd)", "isotope": "25Mg", "quadrupole_coupling_size_MHz": 9.79, "highest_NQR_line_MHz": 2.68}, "Pd": {"Vzz_1e21_V_per_m2": -9.0, "asymmetry": 0.03, "isotope": "105Pd", "quadrupole_coupling_size_MHz": 144, "highest_NQR_line_MHz": 43.1}}}, "structure": {"cell": {"a": 11.194, "b": 8.561, "c": 5.868}, "sites": [["Ba", "4c", 0, 0.1482, 0.25], ["Mg", "4c", 0, 0.5534, 0.25], ["Mg", "8g", 0.203, 0.7743, 0.25], ["Pd", "8e", 0.3011, 0, 0]], "relaxed_in": "r²SCAN", "starting_structure": "a calculated one from the Alexandria database"}, "ground_state": {"method": "r²SCAN", "program": "our DFT code", "energy_above_hull_meV_per_atom": 56, "magnetic_order": "none"}, "notes_on_the_results": {"notes": ["At Ba and Pd, a coarser mesh of k-points may change the gradient by up to a quarter, or by 0.04 × 10²¹ V/m² where it is small.", "Where the asymmetry is near 1, Vzz's sign and axis say little."]}, "run_times": {"this_property": ["Our DFT code, r²SCAN single point with electric field gradients, 2 runs (12 atoms): 7 s (336 k-points) and 15 s (672 k-points) on 16 vCPUs (AMD EPYC)."]}}